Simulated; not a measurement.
{"formula": "Na2Ti3Cl8", "space_group": "C2/m", "property": "electric field gradients and quadrupole couplings", "method": {"name": "r²SCAN+U (U = 1.4 eV on Ti)", "program": "dft", "known_error": "In our tests on 74 crystals, none a known magnet or with a U, 83 quadrupole couplings lay typically 10% from the measured ones, but small ones can be far off, and in four salts with nearly degenerate d orbitals Fe's Mössbauer splittings were mostly 1.6 to 3 times too large."}, "notes": ["The gradients are for atoms at rest. Vzz is the tensor's principal value of largest size. A coupling is the size of eQVzz/h, for the isotope's tabulated quadrupole moment Q (Stone, IAEA, INDC(NDS)-0833, 2021). A site's number counts its element's sites in the structure's order.", "The gradients are those of the magnetic state, whose order, uneven filling of the orbitals or slight distortion can give a site a gradient or an asymmetry that the structure's symmetry forbids. Where it makes a site's atoms differ, the largest is given. An NQR line leaves out the hyperfine field of that order, which would split it.", "The remaining notes are on the crystal's structure and ground state.", "In our tests on five chlorides and bromides, the gap in r²SCAN with a U was up to 1.5 eV too narrow.", "r²SCAN+U can choose the wrong magnetic order, or give one to a crystal that really has none.", "With a U, an order of the d orbitals can distort a crystal far more than it really does."], "caution": "Some of these results are doubtful; see the notes after them.", "values": {"sites": {"Na": {"Vzz_1e21_V_per_m2": -0.46, "asymmetry": 0.14, "isotope": "23Na", "quadrupole_coupling_size_MHz": 1.17, "highest_NQR_line_MHz": 0.585}, "Ti1": {"Vzz_1e21_V_per_m2": 4.33, "asymmetry": 0.97, "isotope": "49Ti", "quadrupole_coupling_size_MHz": 25.8, "highest_NQR_line_MHz": 4.97}, "Ti2": {"Vzz_1e21_V_per_m2": 4.38, "asymmetry": 0.91, "isotope": "49Ti", "quadrupole_coupling_size_MHz": 26.2, "highest_NQR_line_MHz": 5.11}, "Cl1": {"Vzz_1e21_V_per_m2": -1.48, "asymmetry": 0.29, "Vzz_axis": "at 54° to its shortest bond (to Ti)", "isotope": "35Cl", "quadrupole_coupling_size_MHz": 2.93, "highest_NQR_line_MHz": 1.48}, "Cl2": {"Vzz_1e21_V_per_m2": -4.94, "asymmetry": 0.07, "Vzz_axis": "at 86° to its shortest bond (to Ti)", "isotope": "35Cl", "quadrupole_coupling_size_MHz": 9.76, "highest_NQR_line_MHz": 4.88}, "Cl3": {"Vzz_1e21_V_per_m2": -4.74, "asymmetry": 0.03, "Vzz_axis": "at 88° to its shortest bond (to Ti)", "isotope": "35Cl", "quadrupole_coupling_size_MHz": 9.36, "highest_NQR_line_MHz": 4.68}}}, "structure": {"cell": {"a": 12.961, "b": 7.519, "c": 7.844, "beta": 123.49}, "sites": [["Na", "4i", 0.3412, 0, 0.5262], ["Ti", "2a", 0, 0, 0], ["Ti", "4e", 0.25, 0.25, 0], ["Cl", "4i", 0.0959, 0, 0.7859], ["Cl", "4i", 0.3994, 0, 0.2211], ["Cl", "8j", 0.1605, 0.2384, 0.2216]], "relaxed_in": "r²SCAN+U (U = 1.4 eV on Ti)", "starting_structure": "a measured one from the Crystallography Open Database"}, "ground_state": {"method": "r²SCAN+U", "program": "dft", "energy_above_hull_meV_per_atom": 3, "magnetic_order": "ferrimagnetic", "kind_of_order_is_decided_in_this_method": false}, "notes_on_the_results": {"notes": ["By Löwdin's projections, Cl1's p orbital along the axis of Vzz holds 1.87 electrons, and the two across it 1.84 each on average; Cl2's p orbital along the axis of Vzz holds 1.93 electrons, and the two across it 1.85 each on average; Cl3's p orbital along the axis of Vzz holds 1.93 electrons, and the two across it 1.85 each on average. These counts move charge from anions to cations, so they compare only between sites with like neighbours, and to about 0.03 electron. In our tests an imbalance of under 0.2 electron followed the gradient poorly.", "Where the asymmetry is near 1, Vzz's sign and axis say little.", "The remaining notes are on the crystal's structure and ground state.", "Its volume ends 11% larger than in the measured structure from which it began, which is beyond the usual error.", "The crystal's structure is within 0.1 Å of space group R-3m.", "The crystal's relaxation began in space group R3m with 13 atoms in the primitive cell, and didn't keep that symmetry.", "The magnetic order is undecided, since the lowest states are too close to rank with confidence.", "The electrons with a U may settle in several states, and this is the lowest that a search found in this cell."]}, "run_times": {"this_property": ["r²SCAN+U single point with electric field gradients (13 atoms, 5×5×5 k-mesh, spin-polarised): 26 s on 16 vCPUs (AMD EPYC).", "r²SCAN+U single point (13 atoms, 5×5×5 k-mesh, spin-polarised): 34 s on 16 vCPUs (AMD EPYC).", "Together these used 16 vCPU-minutes."]}}